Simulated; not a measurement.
{"material": "amorphous SiO₂", "defect": "Br in place of O", "method": "These results are calculated by density functional theory, in the hybrid HSE06 unless a key names another functional. The film is modelled by 6 periodic cells, with no surface, which were chosen from 12 for a low energy, a wide gap and few dangling bonds. First the learned potential PET-MAD-S 1.6 quenched them from the melt at about 80 K/ps, with springs to keep hot anions from pairing. r²SCAN then aged each by keeping whichever of over 100 local disturbances lowered it, and r²SCAN+rVV10 relaxed it to zero stress. Plain r²SCAN then relaxed its atoms once more. Each site is a random O atom of a cell. The film only relaxes about the defect, and isn't melted or annealed with it, so an impurity that was there during growth may be bonded otherwise. Our plane-wave PAW DFT code relaxed each charge at fixed volume and spin, first in r²SCAN (500 eV) from distorted starts and from the neighbouring charges' structures, and then in HSE06 (450 eV) from the best of those, at the k-point (¼, ¼, ¼), with Γ too for the band edges. Spin–orbit coupling and zero-point motion are left out. Charged cells have Kumagai and Oba's correction, and vertical levels that of Gake et al., both in our own code, with the film's dielectric constants from perturbation theory in r²SCAN, at Γ in one to three of its cells.", "known_error": "In our tests, mostly on vacancies, H and main-group guests in oxides and nitrides, a site's thermodynamic level in HSE06 moved by 0.05 eV in VASP at the same structures (root mean square), by 0.2 in a cell four times as large, and by 0.2 with 60% more starts, which moved a mean of six sites by 0.1. Most hardly moved, and a few by 1 eV or more. Those starts moved HSE06's vertical levels by 0.4 eV, and formation energies in both HSE06 and r²SCAN by 0.2, apart from two sites in Si₃N₄. Where we compared them, HSE06's gaps of such cells lay from about 1.5 eV under measured ones (SiO₂ and AlN) to about 1 over (Nb₂O₅), so whether a level near an edge is in a real film's gap isn't settled.", "check_against_measurements": "In HSE06, eleven vertical levels in amorphous oxides were 0.9 eV from measured absorption, photoemission and detrapping energies (root mean square), which misses our bar of 0.6, though an absorption also has the attraction that these leave out. The error in a change was 1.2 eV, against 2.1 for predicting none. HSE06's thermodynamic levels in two silicate glasses failed against redox potentials in melts: under 80% of pairs were in order, and changes were worse than predicting none. A melt compensates each charge and these cells don't, and the errors follow the defect's charge, by about 1 eV for each unit.", "warnings": ["Some of these results are doubtful; see the notes after them."], "definitions": "A level is the Fermi level at which two relaxed charges are equal in energy, whatever barrier lies between them. A vertical level keeps the atoms of its first charge, and has no attraction between electron and hole. Each method's edges are its own highest filled and lowest empty levels of the same cell with nothing added. They can be tail states, and they and the film's own traps can lie on the miscoordinated atoms that a fast quench leaves. U is the level at which a charge gains an electron less that at which it loses one. It is given only at sites where every carrier is on or beside the defect, so its mean needn't be the difference of the mean levels. A carrier counts as spread if under about half of it lies in a sphere of 15 atoms' volume. So small a cell can't hold a shallow, hydrogen-like state. A state with no unpaired electron is spin-restricted. Each method has its own state of each charge, which is the lowest that it found, except that one with a spread carrier has to be 0.7 eV lower to count, and one with a carrier trapped elsewhere 0.5 eV. Charges that weren't tried can be lower, as the film itself can trap further carriers. A bond is any contact within 0.45 Å of the covalent radii's sum that no third atom bridges at over 80°. Formation energies have the Fermi level at the method's own valence edge, and exchange atoms with solid Br₂ and O₂ molecules. They leave out what the glass itself gained, where undoing the defect shows a gain. An atom's spin or share is that in its Voronoi cell.", "charges_tried": ["+1", "0", "−1"], "site": "3 of 6", "place_angstrom": [5.04, 8.09, 9.3], "bonds_of_the_O_that_was_there_in_r2scan": "Si at 1.61, Si at 1.61 Å", "the_host_cells_atoms_by_number_of_bonds_in_r2scan": {"O": {"2": 72}, "Si": {"4": 36}}, "structure_before_relaxing_made_from_the_r2scan_host": {"lattice_angstrom": [[11.573, 0.278, -0.173], [0.278, 11.647, -0.398], [-0.173, -0.398, 12.012]], "positions_angstrom": {"O1": [11.55, 1.8, 0.83], "O2": [6.22, 11.76, 7.34], "O3": [9.06, 4.94, 7.55], "O4": [9.46, 1.67, 4.5], "O5": [2.82, 9.29, 10.07], "O6": [7.83, 0.16, 9.58], "O7": [5.97, 9.45, 3.18], "O8": [9.36, 8.62, 0.98], "O9": [10.92, 0.62, 6.37], "O10": [7.13, 5.08, 9.16], "O11": [0.29, 8.32, 0.13], "O12": [6.18, 2.17, 6.28], "O13": [11.46, 4.52, 8.47], "O14": [6.84, 6.25, 6.73], "O15": [9.42, 6.23, 2.07], "O16": [9.95, 2.42, 8.13], "O17": [7.97, 3.73, 5.26], "O18": [4.25, 6.67, 6.3], "O19": [4.4, 7.66, 2.12], "O20": [3.64, 11.32, 11.55], "O21": [7.16, 9.54, 8.37], "O22": [1.06, 10.72, 11.32], "O23": [9.03, 8.34, 3.58], "O24": [0.81, 1.28, 8.5], "O25": [10.84, 4.31, 1.14], "O26": [2.21, 3.88, 9.85], "O27": [11.27, 8.5, 5.04], "O28": [9.69, 3.98, 3.41], "O29": [7.28, 8.12, 10.61], "O30": [9.84, 0.25, 11.17], "O31": [7.1, 7.46, 2.0], "O32": [9.38, 9.54, 9.69], "O33": [6.67, 11.41, 4.75], "O34": [1.03, 6.26, 1.43], "O35": [5.77, 2.05, 1.22], "O36": [2.91, 9.65, 0.79], "O37": [0.55, 5.64, 10.83], "O38": [10.62, 11.47, 8.32], "O39": [3.7, 2.53, 2.79], "O40": [3.81, 9.52, 7.5], "O41": [4.88, 0.26, 3.14], "O42": [10.87, 10.9, 0.81], "O43": [11.3, 9.16, 2.58], "O44": [2.97, 0.24, 9.46], "O45": [2.83, 4.79, 7.46], "O46": [3.2, 2.32, 7.94], "O47": [2.83, 7.27, -0.07], "O48": [8.33, 0.5, 6.56], "O49": [5.54, 6.06, 10.92], "O50": [5.14, 8.74, -0.09], "O51": [2.07, 9.24, 5.57], "O52": [10.55, 3.68, 5.95], "O53": [6.18, 2.53, 3.71], "O54": [4.28, 10.4, 4.9], "O55": [2.76, 7.27, 8.41], "O56": [4.34, 1.89, 10.96], "O57": [8.51, 7.28, 8.47], "O58": [1.81, 7.33, 3.75], "O59": [1.57, 6.69, 6.22], "O60": [5.64, 11.17, 9.85], "O61": [9.91, 10.68, 4.3], "O62": [0.06, 3.0, 11.02], "O63": [4.72, 4.18, 9.17], "O64": [2.75, 4.99, 2.92], "O65": [5.87, 7.0, 4.3], "O66": [11.7, 5.56, 3.37], "O67": [1.82, 3.33, 1.11], "O68": [5.49, 4.56, 5.28], "O69": [2.43, 0.01, 6.89], "O70": [6.23, 3.59, 11.29], "O71": [4.28, 4.17, 0.85], "Si72": [10.28, 3.91, 7.55], "Si73": [9.55, 11.15, 9.48], "Si74": [2.54, 10.13, 11.44], "Si75": [1.23, 6.99, 0.02], "Si76": [10.85, 9.31, 1.02], "Si77": [2.36, 0.97, 8.18], "Si78": [3.82, 8.29, 0.74], "Si79": [5.73, 7.65, 10.69], "Si80": [1.28, 7.89, 5.18], "Si81": [9.57, 0.42, 5.51], "Si82": [10.37, 9.19, 3.91], "Si83": [8.11, 8.6, 9.3], "Si84": [7.85, 5.89, 7.96], "Si85": [3.59, 8.6, 8.82], "Si86": [5.63, 6.13, 5.65], "Si87": [6.75, 11.07, 8.69], "Si88": [8.7, 7.67, 2.13], "Si89": [5.91, 4.7, 10.13], "Si90": [0.65, 4.19, 10.08], "Si91": [2.87, 6.34, 7.09], "Si92": [5.47, 10.8, 3.89], "Si93": [10.89, 1.11, 7.92], "Si94": [5.82, 7.87, 2.92], "Si95": [3.24, 10.19, 6.12], "Si96": [6.72, 0.65, 6.44], "Si97": [4.03, 0.35, 10.66], "Si98": [0.32, 3.05, 0.6], "Si99": [9.45, 3.27, 4.8], "Si100": [10.43, 5.05, 2.49], "Si101": [5.29, 3.13, 0.09], "Si102": [1.47, 5.98, 2.95], "Si103": [3.26, 3.78, 8.63], "Si104": [3.12, 3.77, 1.92], "Si105": [5.14, 1.8, 2.71], "Si106": [6.44, 3.27, 5.12], "Si107": [11.2, 0.36, 0.21], "Br108": [5.04, 8.09, 9.3]}}, "gap_in_hse06_ev": 7.48, "gap_in_r2scan_ev": 6.37, "levels": [{"charges": "+1/0", "above_valence_edge_in_hse06_ev": 4.85, "below_conduction_edge_in_hse06_ev": 2.63, "above_valence_edge_in_r2scan_ev": 3.89, "notes_on_hse06": ["Here a carrier lies mainly on the film's atoms beyond the defect's first neighbours at charge 0, in a trap that the film has anyway or that the defect made."]}, {"charges": "0/−1", "above_valence_edge_in_hse06_ev": 5.68, "below_conduction_edge_in_hse06_ev": 1.8, "above_valence_edge_in_r2scan_ev": 4.86, "notes_on_hse06": ["Here a carrier lies mainly on the film's atoms beyond the defect's first neighbours at charge 0 and −1, in a trap that the film has anyway or that the defect made."]}], "states_in_hse06": [{"charge": "+1", "unpaired_electrons": 0, "lowest_of_the_charges_tried_at_fermi_levels": "below 4.85 eV", "formation_energy_in_r2scan_ev": 2.91, "correction_included_in_hse06_ev": 0.55, "bonds_of_the_added_Br": "Si at 2.28, Si at 2.29 Å", "other_minima": [{"uncorrected_energy_over_this_in_hse06_ev": 0.16, "unpaired_electrons": 0}], "unpaired_electrons_tried_in_either_method": [0], "starts": {"HSE06": 2, "r²SCAN": 8}, "largest_force_ev_per_angstrom": 0.016, "relaxed_positions_of_atoms_that_moved_over_0.15_angstrom": {"O29": [7.44, 8.17, 10.76], "O40": [3.64, 9.62, 7.45], "O49": [5.93, 5.9, 11.21], "O55": [2.44, 7.38, 8.2], "O59": [1.59, 6.58, 5.99], "O63": [4.69, 4.27, 9.37], "O70": [6.31, 3.41, 11.28], "Si79": [6.03, 7.47, 11.01], "Si85": [3.22, 8.68, 8.67], "Si89": [6.02, 4.6, 10.22], "Si95": [3.13, 10.26, 6.02], "Br108": [5.19, 7.56, 8.88]}}, {"charge": "0", "unpaired_electrons": 1, "carriers": "some trapped elsewhere in the film", "lowest_of_the_charges_tried_at_fermi_levels": "above 4.85 eV and below 5.68 eV", "formation_energy_in_r2scan_ev": 6.79, "bonds_of_the_added_Br": "Si at 2.16 Å", "atoms_with_most_spin": [{"atom": "Si85", "spin": 0.69, "from_the_added_atom_angstrom": 3.1, "bonds": "O at 1.63, O at 1.63, O at 1.66 Å"}], "other_minima": [{"uncorrected_energy_over_this_in_hse06_ev": 0.63, "unpaired_electrons": 1}, {"uncorrected_energy_over_this_in_hse06_ev": 0.7, "unpaired_electrons": 1, "carriers": "on or beside the defect"}], "unpaired_electrons_tried_in_either_method": [1], "starts": {"HSE06": 4, "r²SCAN": 14}, "largest_force_ev_per_angstrom": 0.019, "relaxed_positions_of_atoms_that_moved_over_0.15_angstrom": {"O10": [7.15, 4.94, 9.1], "O29": [7.43, 8.2, 10.76], "O40": [3.47, 9.56, 7.4], "O49": [5.98, 5.9, 11.21], "O51": [1.96, 9.35, 5.32], "O55": [2.45, 7.34, 8.31], "O58": [1.77, 7.35, 3.6], "O59": [1.65, 6.7, 6.02], "O63": [4.69, 4.26, 9.36], "O69": [2.41, 0.15, 6.77], "O70": [6.3, 3.4, 11.26], "Si79": [5.99, 7.47, 10.88], "Si85": [2.41, 8.95, 8.52], "Si89": [6.02, 4.61, 10.2], "Si95": [3.1, 10.29, 5.99], "Br108": [5.2, 7.56, 8.87]}}, {"charge": "−1", "unpaired_electrons": 0, "carriers": "some trapped elsewhere in the film", "lowest_of_the_charges_tried_at_fermi_levels": "above 5.68 eV", "formation_energy_in_r2scan_ev": 11.65, "correction_included_in_hse06_ev": 0.42, "bonds_of_the_added_Br": "Si at 2.14 Å", "trapped_pairs": [{"what": "a pair of electrons", "mainly_on": [{"atom": "Si85", "share": 0.62, "from_the_added_atom_angstrom": 3.4, "bonds": "O at 1.72, O at 1.74, O at 1.80 Å"}]}], "other_minima": [{"uncorrected_energy_over_this_in_hse06_ev": 0.59, "unpaired_electrons": 0, "carriers": "on or beside the defect"}], "unpaired_electrons_tried_in_either_method": [0, 2], "starts": {"HSE06": 2, "r²SCAN": 22}, "largest_force_ev_per_angstrom": 0.033, "relaxed_positions_of_atoms_that_moved_over_0.15_angstrom": {"O10": [7.14, 4.92, 9.11], "O29": [7.43, 8.19, 10.77], "O40": [3.41, 9.48, 7.39], "O49": [5.97, 5.89, 11.19], "O51": [1.96, 9.39, 5.22], "O55": [2.47, 7.31, 8.39], "O58": [1.76, 7.34, 3.6], "O59": [1.68, 6.74, 6.04], "O63": [4.68, 4.24, 9.35], "O69": [2.41, 0.15, 6.77], "O70": [6.29, 3.4, 11.26], "Si79": [5.98, 7.47, 10.86], "Si85": [2.08, 8.98, 8.5], "Si95": [3.09, 10.25, 6.03], "Br108": [5.19, 7.61, 8.87]}}], "notes_on_the_results": {"warnings": ["HSE06 often shares a hole between two O in silica, as at five of our six sites of Al there, where spin resonance finds it on one."]}}